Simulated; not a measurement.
{"film": "amorphous In–Ga–Zn oxide (In:Ga:Zn = 4:1:1)", "defect": "two H in an oxygen vacancy", "series": "Pairs of H in oxygen vacancies in amorphous In–Ga–Zn oxide (In:Ga:Zn = 4:1:1), from site to site", "method": "Plane-wave PAW DFT in our DFT code, at the one k-point (¼, ¼, ¼) and at the film's own fixed lattice. r²SCAN found the structures, with the middle of a smooth cutoff at 330 eV in the searches and then at 540 eV. HSE06, DD-PBE0 and HISS are single points at those structures, at 510 eV. DD-PBE0 has 1/ε∞ = 0.257 of exact exchange, by the film's calculated ε∞, and HISS is a double range-separated hybrid. An even number of electrons was relaxed without spin, and then tested for a lower magnetic state in r²SCAN, but in the hybrids only at saddles with a narrow gap. \"HSE06, relaxed\" is no single point, but has each structure converged again in HSE06. At each charge DFT relaxed starting structures about the site, and for a full shell that stayed there a learned potential proposed more. The lowest form at the site was taken, which needn't be the lowest in the cell. Where hops were searched, it then settled, step by step, into any lower minimum that it reaches with its electrons kept, either over less than 0.2 eV or, if that minimum is no hop away, by a way no higher than its lowest hop. Values are for the settled form unless they say otherwise. At charge 0 only forms with both H on metals were searched, and others may lie lower. At +2, which was searched less widely, the pair is H₂, or one H on metal with a hydroxyl near it. A formation energy has the Fermi level at the conduction edge, counts O from ½O₂ and H from ½H₂ at rest, and has Kumagai and Oba's correction for a charge's images. A level (q/q′) is the Fermi level at which those charges tie. Levels are counted from the same method's conduction edge in the perfect cell, with its atoms at rest, so a negative one is in the gap and a positive one in the band. That edge is at Γ, from a 2×2×2 mesh. Electrons that spread over more than a quarter of the atoms are the band's, and give no value. Atoms' shares and charges, lengths and harmonic wavenumbers are r²SCAN's. A free energy adds the ideal gas and three modes for each atom that comes or goes, and no other change in the film's vibrations or edges. To see whether the glass itself had relaxed, each full shell's form was undone, with any missing O put back in the best of up to 25 holes. A form one hop away wasn't, and may include such a gain. It's the end of one of the lowest few hops, and others may end lower. In, Ga and Zn count as bonded to O within 2.65, 2.35 and 2.5 Å, and to H within 2.45, 2.2 and 2.25. A bond to O is broken or made if it passes that by 0.15 Å on both sides. Coordinates are in Å from the O, the vacant site, the H or the middle of two H.", "film's_making": "The film is modelled by 7 cubic, periodic and stoichiometric cells of 174 atoms, with no surface and no hydrogen of their own. A learned potential cooled each from a melt, at 10 K/ps from 1,900 to 700 K, at no pressure. 1 more of this film's cells was dropped for beginning to crystallise. r²SCAN relaxed the cells to zero pressure, though a cube keeps a shear stress of about 1 GPa, and aged them: it put a vacancy (neutral, and +2) or a proton at each O, or a hydride beside each metal atom, relaxed, undid that and relaxed again, and kept any form that was over 0.04 eV lower with no O–O or metal–metal bond. A wider search can still find lower ones. A sputtered or ALD film isn't made so, and its structure may differ.", "known_errors": "At 34 sites r²SCAN's search was repeated with twice the effort and another seed. Of their 60 forms, 49 kept their energy within 0.05 eV. Seven came out lower, by up to 0.4 eV (about 30% of r²SCAN's gap), and four higher, by up to 0.75. Forms in five compositions were relaxed again in cells eight times as large, in r²SCAN at the lower cutoff and with no new search. Some bare vacancies then gave their electrons to the band, and fell by 0.4 to 1.5 eV (30% of r²SCAN's gap or more), so the small cell can hold forms that a film wouldn't. They were all three neutral ones whose filled level lay within 0.3 eV of the conduction edge, three of 13 from there to 0.7, and seven of nine at +1 within 0.6, but none of 13 deeper forms. With electrons kept at the defect, 39 levels moved by 0.05 eV (root mean square; 4% of that gap), and 81 formation energies by 0.06, but 20 others, in which more than five atoms move over 0.5 Å, by 0.18 (15%). At the same structures, 16 r²SCAN levels differed in VASP by 0.04 eV, and 40 formation energies by 0.07 (root mean squares; 3 and 5% of the gap). From each method's conduction edge, 29 levels lay on average 0.57 eV higher in r²SCAN than in the RPA with G₀W₀'s edge, and 0.40 higher in HSE06 (19 and 14% of G₀W₀'s gap). DD-PBE0's and HISS's differed from the RPA's by 2 and 5% of it (root mean squares), though their gaps are 17% wider.", "lab_check": "We found no measured thermodynamic level or formation energy of this defect in an amorphous film, so those and their trends with composition are unchecked. HSE06's gap of amorphous InGaZnO₄ is 21% under measured ones, and DD-PBE0's and HISS's are 8 to 9% over.", "cell": {"atoms": "In48 Ga12 Zn12 O102", "side_Å": 13.17, "film's_density_g/cm³": 6.37}, "site": "cell 5, site 103 (In3), an O that was chosen at random, apart from its cell's others", "that_O_in_the_perfect_film": {"its_metals_(and_how_many_O_each_has)": "In at 2.11 Å (5 O), In at 2.11 Å (5 O), In at 2.11 Å (6 O)", "Bader_charge_e": -1.3, "electron's_potential_energy_over_the_mean_at_O_eV": 0.08, "atoms_within_3.5_Å_xyz": "O 0.00 0.00 0.00; In 0.45 2.00 -0.49; In 0.13 -1.46 -1.52; In -1.48 -0.88 1.22; In 2.72 -0.18 0.54; O -0.79 -2.69 0.02; O 2.02 1.76 0.88; O 2.32 -1.11 -1.31; O -1.36 -0.64 -2.65; O -1.13 2.05 -2.03; O -3.16 0.14 0.15; O -1.93 0.77 2.54; O 2.22 -1.97 1.54; O -0.42 -1.81 2.85; In -2.77 0.75 -1.83; O -0.96 3.25 0.47; O 1.64 1.99 -2.25"}, "cell's_gap_eV": {"r²SCAN": 1.22, "HSE06": 2.22, "DD-PBE0": 2.98, "HISS": 3.11, "HSE06, relaxed": 2.3}, "calculated_static_permittivity_in_the_correction": 14.0, "charges": [{"charge": "+2", "starting_structures": "31, of which 1 went to another place or bonding", "hydrogen_is": "one H on metal and a hydroxyl", "hydrogen": [{"nearest_O_Å": 2.725, "its_metals": "In at 2.07 Å (5 O), In at 2.12 Å (4 O), In at 2.14 Å (4 O)", "other_H_Å": 4.531, "Bader_charge_e": -0.51}, {"nearest_O_Å": 0.979, "next_O_Å": 2.02, "between_those_O_Å": 2.82, "nearest_O's_metals": "Ga at 2.21 Å (5 O), In at 2.22 Å (5 O), In at 2.32 Å (5 O)", "other_H_Å": 4.531, "Bader_charge_e": 0.59}], "from_the_chosen_site_Å": 2.03, "film's_change": {"furthest_move": "O by 0.35 Å"}, "H's_wavenumbers_cm⁻¹": [3500, 1046, 1043, 850, 753, 719], "formation_energy_eV": {"r²SCAN": 2.57, "HSE06": 2.67, "DD-PBE0": 3.34, "HISS": 3.62}, "of_which_the_images'_correction_in_r²SCAN_eV": 0.38, "to_add_for_a_free_energy_eV": {"for its O, against 0.2 bar of O₂": {"100 °C": -0.38}, "for its H, against 0.05 bar of H₂": {"100 °C": 0.72}, "note": "Those two gases can't be in equilibrium together. In H₂, water sets a far lower potential for O, which wasn't calculated."}}, {"charge": "+1", "starting_structures": "2, of which 2 gave electrons to the conduction band", "no_form": "r²SCAN found none here, and the hybrids weren't tried."}, {"charge": "0", "starting_structures": "36", "hydrogen_is": "two H on metals", "hydrogen": [{"nearest_O_Å": 2.662, "its_metals": "In at 1.78 Å (5 O), In at 2.10 Å (4 O)", "other_H_Å": 2.163, "Bader_charge_e": -0.47}, {"nearest_O_Å": 2.321, "its_metals": "In at 1.78 Å (4 O), In at 1.93 Å (4 O)", "other_H_Å": 2.163, "Bader_charge_e": -0.46}], "from_the_chosen_site_Å": 0.51, "film's_change": {"furthest_move": "O by 0.26 Å"}, "atoms_within_3.5_Å_xyz": "H -0.62 0.09 0.88; H 0.62 -0.09 -0.88; In 0.36 1.66 -0.10; In 0.13 -1.76 -1.23; O 1.79 1.28 1.36; In -1.62 -1.15 1.69; O -1.22 1.72 -1.62; O -1.58 -1.06 -2.09; O -0.76 -2.84 0.42; O 2.47 -1.49 -0.87; In 2.82 -0.50 0.94; O 1.58 1.85 -1.87; O -1.03 2.94 0.86; In -2.90 0.45 -1.41; Zn 2.53 -0.02 -2.18; O -3.29 -0.10 0.60", "H's_wavenumbers_cm⁻¹": [1842, 1664, 919, 718, 536, 485], "formation_energy_eV": {"r²SCAN": 4.5, "HSE06": 4.25, "DD-PBE0": 4.26, "HISS": 4.42, "HSE06, relaxed": 4.26}, "to_add_for_a_free_energy_eV": {"for its O, against 0.2 bar of O₂": {"100 °C": -0.38}, "for its H, against 0.05 bar of H₂": {"100 °C": 0.61, "250 °C": 0.84}, "note": "Those two gases can't be in equilibrium together. In H₂, water sets a far lower potential for O, which wasn't calculated."}}], "level_(+2/0)_from_the_conduction_edge_eV": {"r²SCAN": 0.96, "HSE06": 0.79, "DD-PBE0": 0.46, "HISS": 0.4}, "stable_charge_at_the_conduction_edge,_before_any_hop": {"r²SCAN": "+2", "HSE06": "+2", "DD-PBE0": "+2", "HISS": "+2"}, "those_methods_agree_on_it": true, "notes": ["At charge +2, relaxing in HSE06 led to another structure, with a move of 1.6 Å, so that has no value."], "note_on_the_runs": "A run of rough relaxations has up to four, with the time of all and the steps of the longest.", "run_times": ["rough r²SCAN relaxations of a search, in our DFT code, 22 runs (174 to 175 atoms): 53 to 610 s each on 8 vCPUs (AMD EPYC).", "relaxations with a learned potential, and not DFT, 2 runs (175 atoms): 6 s each on one shared H100.", "r²SCAN relaxation and single point, in our DFT code, 2 runs (175 atoms): 289 to 302 s each on 8 vCPUs (AMD EPYC).", "single points in HSE06, DD-PBE0, HISS, with the search for lower states, in our DFT code, 3 runs (174 to 175 atoms): 39 to 41 s each on one H200.", "HSE06 relaxation and single point, in our DFT code, 3 runs (174 to 175 atoms): 23 to 32 s each on one H200.", "r²SCAN force constants by finite differences, in our DFT code, 3 runs (174 to 175 atoms): 324 to 775 s each on 8 vCPUs (AMD EPYC).", "the molecule O₂ in each method, in our DFT code (2 atoms): 58 s on one H200.", "the molecule H₂ in each method, in our DFT code (2 atoms): 136 s on one H200.", "r²SCAN relaxation and single point, in our DFT code (174 atoms): 18 s on one H200.", "single points in r²SCAN, HSE06, DD-PBE0, HISS, with the search for lower states, in our DFT code (174 atoms): 136 s on one H200.", "single points in HSE06, with the search for lower states, in our DFT code (174 atoms): 39 s on one H200."]}